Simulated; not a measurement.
{"formula": "AlSbSeCl4", "space_group": "I-4", "property": "Mössbauer parameters", "of": {"nucleus": "121Sb"}, "method": {"name": "r²SCAN+rVV10", "program": "dft", "known_error": "In our tests its isomer shifts missed 16 measured ones by 0.5 mm/s on average, and its quadrupole couplings missed 83 measured ones of various elements, three of them Sb's, by 10% in the median."}, "notes": ["The parameters are for atoms at rest. Velocities are for the γ ray of 37.13 keV. The coupling is eQVzz, for the ground level's tabulated quadrupole moment Q of −543 mb (Stone, IAEA, INDC(NDS)-0833, 2021).", "The isomer shift is against InSb, from the density at the nucleus by a straight line that is fitted to the measured shifts of 16 sites. In our tests that line put InSb itself at +0.47 mm/s, and not at zero. How well it ranks similar crystals hasn't been tested.", "Spin–orbit coupling is left out, which can move the gradients at and beside Sb. In our tests it moved some heavy elements' by next to nothing, and Bi's in Bi₂Se₃ by over half.", "The remaining notes are on the crystal's structure and ground state.", "The gap of a halide in r²SCAN+rVV10 is typically 25 to 35% too narrow, by our tests.", "With spin–orbit coupling a gap in r²SCAN+rVV10 is usually too narrow, so it needn't be nearer the real one than the gap without."], "values": {"sites": {"Sb": {"isomer_shift_mm_per_s": -7.36, "quadrupole_coupling_mm_per_s": 7.21, "Vzz_1e21_V_per_m2": -16.4, "asymmetry": 0.29, "Vzz_axis": "at 44° to its shortest bond (to Se)"}}}, "structure": {"cell": {"a": 11.881, "c": 10.945}, "sites": [["Al", "8g", 0.073, 0.196, 0.2143], ["Sb", "8g", 0.0582, 0.3462, 0.8716], ["Se", "8g", 0.0546, 0.355, 0.6184], ["Cl", "8g", 0.0516, 0.3641, 0.1367], ["Cl", "8g", 0.0845, 0.8667, 0.2739], ["Cl", "8g", 0.1061, 0.846, 0.932], ["Cl", "8g", 0.185, 0.1994, 0.3688]], "relaxed_in": "r²SCAN+rVV10", "starting_structure": "a guess, made by putting other elements into another crystal's structure, and relaxing or resizing it with learned potentials"}, "ground_state": {"method": "r²SCAN+rVV10", "program": "dft", "energy_above_hull_meV_per_atom": 7, "magnetic_order": "none"}, "notes_on_the_results": {"notes": ["By Löwdin's projections, Sb's valence shell holds 1.91 s and 2.27 p electrons, of which the p orbital along the axis of Vzz holds 0.85 electrons, and the two across it 0.71 each on average. These counts move charge from anions to cations, so they compare only between sites with like neighbours, and to about 0.03 electron. In our tests an imbalance of under 0.2 electron followed the gradient poorly. In a few test crystals an s electron was worth about −19 mm/s of shift, and a p electron +1."]}, "run_times": {"this_property": ["r²SCAN+rVV10 single point with electric field gradients (28 atoms, 4×4×4 k-mesh): 40 s on 16 vCPUs (Intel Xeon).", "r²SCAN+rVV10 single point (28 atoms, 4×4×4 k-mesh): 64 s on 16 vCPUs (Intel Xeon).", "Together these used 28 vCPU-minutes."]}}